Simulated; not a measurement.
{"formula": "In2ZrBr6", "space_group": "P2_1/c", "property": "orbital make-up of the electronic states", "method": {"name": "r²SCAN+rVV10, with Löwdin's projections of the states", "program": "our DFT code", "known_error": "In our tests on 61 crystals, our DFT code and VASP agreed within 0.05 eV on a centre and 1 point on a share nine times in ten, but another choice of orbitals often changes a share by 10 to 60% of itself, and typically moves a centre by 0.1 eV, or by 0.3 for an early metal's d and 0.7 for a metal's p."}, "notes": ["Our DFT code projects the states on free atoms' orbitals, made orthogonal by Löwdin's method, and our own script averages over energy, so counts and shares are approximate.", "A shell's centre is the mean energy of the middle 80% of its filled states, over all its element's atoms, and its marks are the means around their 10% and 90% points. Its count includes its share of the bonds, so a formally empty shell has one too.", "Energies are from the valence-band top, and states are counted down to −17 eV. A shell may have gaps between its marks, so its centre is a mean and needn't be a level. Weight in a distant band can pull a mark far out, and the centre too.", "The shares of the highest filled and the lowest empty state are means over any states that are degenerate with them. Those within 0.3 eV can differ, since a flatter band nearby can outweigh that state.", "The rest of the states lies in shells that aren't named, such as most elements' outer s, or in no orbital, as between the atoms. Most metals' empty p shells aren't projected on, so their neighbours' counts and shares take in part of that weight.", "These states are calculated without spin–orbit coupling, which would split Br 4p and In 5p.", "The remaining notes are on the crystal's structure and ground state.", "The gap of a halide in r²SCAN+rVV10 is typically 25 to 35% too narrow, by our tests."], "values": {"filled_shells": {"In 5s": {"electrons_per_atom": 2.0, "centre_eV": -2.21, "lower_mark_eV": -4.5, "upper_mark_eV": -0.3}, "In 5p": {"electrons_per_atom": 0.8, "centre_eV": null, "lower_mark_eV": null, "upper_mark_eV": -1.7}, "Zr 4d": {"electrons_per_atom": 2.5, "centre_eV": null, "lower_mark_eV": null, "upper_mark_eV": -1.7}, "Br 4p": {"electrons_per_atom": 5.3, "centre_eV": -2.44, "lower_mark_eV": -4.0, "upper_mark_eV": -1.2}}, "shares_within_0.3_eV_of_the_valence_band_top_percent": {"Br 4p": 51, "In 5s": 45, "Zr 4d": 2, "In 5p": 1, "the rest": 1}, "shares_within_0.3_eV_of_the_conduction_band_bottom_percent": {"Zr 4d": 77, "Br 4p": 12, "In 5p": 7, "the rest": 2}, "shares_of_the_highest_filled_state_percent": {"Br 4p": 53, "In 5s": 44, "Zr 4d": 1, "In 5p": 1, "the rest": 1}, "shares_of_the_lowest_empty_state_percent": {"Zr 4d": 79, "In 5p": 10, "Br 4p": 7, "the rest": 3}}, "structure": {"cell": {"a": 7.332, "b": 7.541, "c": 12.64, "beta": 124.78}, "sites": [["In", "4e", 0.2726, 0.07, 0.7592], ["Zr", "2a", 0, 0, 0], ["Br", "4e", 0.1755, 0.0072, 0.2485], ["Br", "4e", 0.2318, 0.7136, 0.0342], ["Br", "4e", 0.3262, 0.2, 0.0364]], "relaxed_in": "r²SCAN+rVV10", "starting_structure": "a calculated one from the Open Quantum Materials Database"}, "ground_state": {"method": "r²SCAN+rVV10", "program": "our DFT code", "energy_above_hull_meV_per_atom": 0, "magnetic_order": "none"}, "notes_on_the_results": {"notes": ["Part of In 5p lies far down, among the s bands, which pull its lower mark down to −14.7 eV, and can pull its centre too, which comes out at −4.84 eV, so neither is given as a value.", "Part of Zr 4d lies far down, among the s bands, which pull its lower mark down to −10.6 eV, and can pull its centre too, which comes out at −3.57 eV, so neither is given as a value."]}, "run_times": {"this_property": ["Our DFT code, r²SCAN+rVV10 single point with density of states (18 atoms, 48 k-points, 384-point k-mesh for the density of states): 65 s on 16 vCPUs (Intel Xeon)."]}}